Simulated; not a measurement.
{"formula": "Na2CuHgCl6", "space_group": "P1", "property": "electric field gradients and quadrupole couplings", "method": {"name": "r²SCAN+U+rVV10 (U = 3 eV on Cu)", "program": "dft", "known_error": "These runs use the DFT code's usual PAW data, as the ground state did."}, "notes": ["The gradients are for atoms at rest. Vzz is the tensor's principal value of largest size. A coupling is the size of eQVzz/h, for the isotope's tabulated quadrupole moment Q (Stone, IAEA, INDC(NDS)-0833, 2021). A site's number counts its element's sites in the structure's order.", "Spin–orbit coupling is left out, which can move the gradients at and beside Hg. In our tests it moved some heavy elements' by next to nothing, and Bi's in Bi₂Se₃ by over half.", "We haven't compared a gradient at Hg with measurement, so the known error doesn't cover it.", "The gradients are those of the magnetic state, whose order, uneven filling of the orbitals or slight distortion can give a site a gradient or an asymmetry that the structure's symmetry forbids. Where it makes a site's atoms differ, the largest is given. An NQR line leaves out the hyperfine field of that order, which would split it.", "The remaining notes are on the crystal's structure and ground state.", "In our tests on five chlorides and bromides, the gap in r²SCAN with a U was up to 1.5 eV too narrow.", "r²SCAN+U+rVV10 can choose the wrong magnetic order, or give one to a crystal that really has none."], "caution": "The crystal's structure or ground state is in some doubt; see the notes after the results.", "structure": {"cell": {"a": 6.52, "b": 6.71, "c": 6.947, "alpha": 66.34, "beta": 63.98, "gamma": 63.95}, "sites": [["Na", "1a", 0, 0, 0], ["Na", "1a", 0.4654, 0.5222, 0.5268], ["Cu", "1a", 0.6787, 0.6825, 0.9426], ["Hg", "1a", 0.1876, 0.2014, 0.4152], ["Cl", "1a", 0.3215, 0.6038, 0.1646], ["Cl", "1a", 0.4063, 0.096, 0.6633], ["Cl", "1a", 0.5908, 0.8951, 0.1778], ["Cl", "1a", 0.767, 0.4398, 0.7423], ["Cl", "1a", 0.916, 0.2932, 0.226], ["Cl", "1a", 1.0149, 0.7896, 0.7192]], "relaxed_in": "r²SCAN+U+rVV10 (U = 3 eV on Cu)", "starting_structure": "a calculated one from the Alexandria database"}, "values": {"sites": {"Na1": {"Vzz_1e21_V_per_m2": 0.4, "asymmetry": 0.72, "isotope": "23Na", "quadrupole_coupling_size_MHz": 0.996, "highest_NQR_line_MHz": 0.54}, "Na2": {"Vzz_1e21_V_per_m2": -0.33, "asymmetry": 0.21, "isotope": "23Na", "quadrupole_coupling_size_MHz": 0.824, "highest_NQR_line_MHz": 0.415}, "Cu": {"Vzz_1e21_V_per_m2": -12.8, "asymmetry": 0.01, "isotope": "63Cu", "quadrupole_coupling_size_MHz": 68.1, "highest_NQR_line_MHz": 34.1}, "Hg": {"Vzz_1e21_V_per_m2": -39.7, "asymmetry": 0.07, "Vzz_axis": "towards a neighbouring Cl", "isotope": "201Hg", "quadrupole_coupling_size_MHz": 372, "highest_NQR_line_MHz": 186}, "Cl1": {"Vzz_1e21_V_per_m2": 13.3, "asymmetry": 0.51, "isotope": "35Cl", "quadrupole_coupling_size_MHz": 26.3, "highest_NQR_line_MHz": 13.7}, "Cl2": {"Vzz_1e21_V_per_m2": 19.2, "asymmetry": 0.18, "isotope": "35Cl", "quadrupole_coupling_size_MHz": 37.9, "highest_NQR_line_MHz": 19.0}, "Cl3": {"Vzz_1e21_V_per_m2": 13.1, "asymmetry": 0.16, "isotope": "35Cl", "quadrupole_coupling_size_MHz": 25.8, "highest_NQR_line_MHz": 13.0}, "Cl4": {"Vzz_1e21_V_per_m2": 13.7, "asymmetry": 0.29, "isotope": "35Cl", "quadrupole_coupling_size_MHz": 27.0, "highest_NQR_line_MHz": 13.7}, "Cl5": {"Vzz_1e21_V_per_m2": 19.7, "asymmetry": 0.17, "isotope": "35Cl", "quadrupole_coupling_size_MHz": 38.9, "highest_NQR_line_MHz": 19.5}, "Cl6": {"Vzz_1e21_V_per_m2": 14.3, "asymmetry": 0.23, "isotope": "35Cl", "quadrupole_coupling_size_MHz": 28.2, "highest_NQR_line_MHz": 14.2}}}, "ground_state": {"method": "r²SCAN+U+rVV10", "program": "dft", "energy_above_hull_meV_per_atom": 39, "magnetic_order": "antiferromagnetic"}, "notes_on_the_results": {"notes": ["The remaining notes are on the crystal's structure and ground state.", "The electrons with a U may settle in several states, and this is the lowest that a search found in this cell."]}, "run_times": {"this_property": ["r²SCAN+U+rVV10 single point with electric field gradients (20 atoms, 90 k-points, spin-polarised): 41 s on 16 vCPUs (Intel Xeon)."]}}